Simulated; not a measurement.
{"formula": "Sr8Ag2Al", "space_group": "Cm", "property": "electric field gradients and quadrupole couplings", "method": {"name": "r²SCAN", "program": "dft", "known_error": "In our tests on 74 crystals, 83 quadrupole couplings of various elements lay typically 10% from the measured ones, and within 25% four times in five, though small ones can be far off."}, "notes": ["The gradients are for atoms at rest. Vzz is the tensor's principal value of largest size. A coupling is the size of eQVzz/h, for the isotope's tabulated quadrupole moment Q (Stone, IAEA, INDC(NDS)-0833, 2021). A site's number counts its element's sites in the structure's order."], "caution": "Some of these results are doubtful; see the notes after them.", "values": {"sites": {"Sr1": {"Vzz_1e21_V_per_m2": 4.59, "asymmetry": 0.87, "isotope": "87Sr", "quadrupole_coupling_size_MHz": 33.9, "highest_NQR_line_MHz": 5.28}, "Sr2": {"Vzz_1e21_V_per_m2": -5.23, "asymmetry": 0.94, "isotope": "87Sr", "quadrupole_coupling_size_MHz": 38.6, "highest_NQR_line_MHz": 5.95}, "Sr3": {"Vzz_1e21_V_per_m2": 3.9, "asymmetry": 0.92, "isotope": "87Sr", "quadrupole_coupling_size_MHz": 28.7, "highest_NQR_line_MHz": 4.45}, "Sr4": {"Vzz_1e21_V_per_m2": 2.32, "asymmetry": 0.91, "isotope": "87Sr", "quadrupole_coupling_size_MHz": 17.1, "highest_NQR_line_MHz": 2.65}, "Sr5": {"Vzz_1e21_V_per_m2": 5.63, "asymmetry": 0.54, "isotope": "87Sr", "quadrupole_coupling_size_MHz": 41.5, "highest_NQR_line_MHz": 6.75}, "Ag": {"Vzz_1e21_V_per_m2": 2.44, "asymmetry": 0.7}, "Al": {"Vzz_1e21_V_per_m2": 1.46, "asymmetry": 0.03, "Vzz_axis": "along c", "isotope": "27Al", "quadrupole_coupling_size_MHz": 5.19, "highest_NQR_line_MHz": 1.56}}}, "structure": {"cell": {"a": 10.035, "b": 14.753, "c": 6.453, "beta": 105.71}, "sites": [["Sr", "2a", 0, 0, 0], ["Sr", "2a", 0.2708, 0, 0.6275], ["Sr", "4b", 0.1319, 0.2703, 0.8104], ["Sr", "4b", 0.3332, 0.3706, 0.3931], ["Sr", "4b", 0.4365, 0.1295, 0.2118], ["Ag", "4b", 0.1372, 0.1861, 0.3143], ["Al", "2a", 0.6354, 0, 0.9247]], "relaxed_in": "r²SCAN", "starting_structure": "a calculated one from the Alexandria database"}, "ground_state": {"method": "r²SCAN", "program": "dft", "energy_above_hull_meV_per_atom": 95, "magnetic_order": "none"}, "notes_on_the_results": {"notes": ["By Löwdin's projections, Al's p orbital along the axis of Vzz holds 0.80 electrons, and the two across it 0.90 each on average. These counts move charge from anions to cations, so they compare only between sites with like neighbours, and to about 0.03 electron. In our tests an imbalance of under 0.2 electron followed the gradient poorly.", "At Sr1, Sr2, Sr3, Sr4, Sr5 and Ag, a coarser mesh of k-points may change the gradient by up to a quarter, or by 0.04 × 10²¹ V/m² where it is small.", "Where the asymmetry is near 1, Vzz's sign and axis say little."]}, "run_times": {"this_property": ["r²SCAN single point with electric field gradients, 2 runs (11 atoms): 13 s (200 k-points) and 61 s (441 k-points) on 16 vCPUs.", "r²SCAN single point (11 atoms, 200 k-points): 24 s on 16 vCPUs (AMD EPYC).", "Together these used 26 vCPU-minutes."]}}